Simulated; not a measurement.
{"formula": "CaLaAgTe3", "space_group": "P2_1/m", "property": "relaxed structure and formation energy", "method": {"name": "r²SCAN+rVV10", "program": "dft"}, "notes": ["The values with spin–orbit coupling rest on a further run, with no atom moved. All the others leave it out.", "The hull is built from a list of measured and predicted phases of these elements, in the same method. Most of those were relaxed by a learned potential and then loosely by DFT, which in a few left the potential's cell as it was.", "In our tests the cohesive energies of 22 transition metals missed by 0.4 eV per atom on average, and a compound carries its elements' errors in proportion.", "A label such as Te1 counts that element's sites, in the structure's order.", "Our list of phases has no other structure of this formula, so none was compared.", "r²SCAN+rVV10 puts Cu's and Ag's filled d levels too high, so such a compound's gap is typically 0.6 to 1.1 eV too narrow, and can close.", "With spin–orbit coupling a gap in r²SCAN+rVV10 is usually too narrow, so it needn't be nearer the real one than the gap without."], "values": {"formation_energy_eV_per_atom": -1.401, "energy_above_hull_meV_per_atom": 62, "cohesive_energy_eV_per_atom": 4.26, "band_gap_eV": 0.89, "gap_is_direct": false, "least_direct_gap_eV": 0.93, "density_g_per_cm3": 5.78, "volume_Å3_per_atom": 32.08, "magnetic_order": "none", "formation_energy_with_spin_orbit_eV_per_atom": -1.394, "band_gap_with_spin_orbit_eV": 0.78, "least_direct_gap_with_spin_orbit_eV": 0.88, "dimensions_of_bonding": 3, "is_polar": false, "nearest_neighbours_Å": {"Ag–Te": 2.82, "La–Te": 3.18, "Ca–Te": 3.23}, "neighbours": {"Ag": "4 Te (1 at 2.82, 2 at 2.88 and 1 at 2.96 Å), 2 Ag at 2.91 Å, 1 Ca at 3.54 Å and 2 La at 3.67 Å", "Ca": "6 Te (2 at 3.23, 2 at 3.24 and 2 at 3.26 Å) and 1 Ag at 3.54 Å [CaTe₆ trigonal prism]", "La": "6 Te at 3.18 to 3.28 Å and 2 Ag at 3.67 Å [LaTe₆ octahedron, angles 85 to 97°]", "Te1": "1 Ag at 2.82 Å, 2 La at 3.18 Å and 2 Ca at 3.24 Å", "Te2": "3 La (2 at 3.21 and 1 at 3.28 Å) and 2 Ca at 3.23 Å", "Te3": "3 Ag (2 at 2.88 and 1 at 2.96 Å), 1 La at 3.19 Å and 2 Ca at 3.26 Å"}, "lowest_mixture_of_other_formulas": [{"formula": "LaTe2", "space_group": "P4bm", "share_of_atoms": 0.5, "formation_energy_eV_per_atom": -1.642, "structure_is_from": "the Materials Project"}, {"formula": "CaTe", "space_group": "Fm-3m", "share_of_atoms": 0.333, "formation_energy_eV_per_atom": -1.927, "structure_is_from": "the Materials Project"}, {"formula": "Ag", "share_of_atoms": 0.167}], "energy_above_that_mixture_meV_per_atom": 62}, "structure": {"cell": {"a": 8.74, "b": 4.39, "c": 10.256, "beta": 101.99}, "sites": [["Ag", "2e", 0.0807, 0.25, 0.0792], ["Ca", "2e", 0.2039, 0.25, 0.7716], ["La", "2e", 0.6833, 0.25, 0.6711], ["Te", "2e", 0.0602, 0.25, 0.3502], ["Te", "2e", 0.5873, 0.25, 0.3442], ["Te", "2e", 0.7359, 0.25, 0.988]], "relaxed_in": "r²SCAN+rVV10", "before_relaxation": {"source": "a calculated one from the Open Quantum Materials Database", "space_group": "P2_1/m", "cell": {"a": 8.593, "b": 4.416, "c": 10.499, "beta": 102.75}, "sites": [["Ag", "2e", 0.0835, 0.25, 0.081], ["Ca", "2e", 0.2273, 0.25, 0.7878], ["La", "2e", 0.6932, 0.25, 0.667], ["Te", "2e", 0.0418, 0.25, 0.3408], ["Te", "2e", 0.5817, 0.25, 0.3469], ["Te", "2e", 0.7237, 0.25, 0.9774]]}}, "notes_on_the_results": {"notes": ["DFT reaches this structure both by itself and after a learned potential has taken the relaxation's first steps. No distortion of lower symmetry was looked for, except any that an order of spins or orbitals brings, so the crystal may be unstable against one.", "Through its 4 Te, Ag shares edges with 2 Ag, 3 Ca and 2 La, and corners with 2 Ag (Ag–Te–Ag 99°), 2 Ca and 1 La. Through its 6 Te, Ca shares faces with 2 Ca, edges with 3 Ag and 2 La, and corners with 2 Ag and 8 La. Through its 6 Te, La shares edges with 2 Ag, 2 Ca and 4 La, and corners with 1 Ag and 8 Ca.", "The formation energy is relative to fcc Ag, fcc Ca, double hcp La and trigonal Te.", "No moments survive from a start with parallel spins.", "The band gap is indirect, from Γ to the zone-boundary point k = (0, 0, 0.5). The least direct gap lies at the zone-boundary point k = (0, 0, 0.5). Here k is in the reciprocal axes of the conventional cell."], "on_the_method": {"known_error": "On compounds with a large volume per atom in our tests, it missed measured formation enthalpies by 0.06 eV per atom and volumes by 1.7% on average. Its competing phases and elements may have used any of our builds. Put on one zero, their energies agreed within 0.13 meV per atom in nine of ten, but about one magnetic run in fifty ended in another state."}}, "run_times": {"relaxation_and_ground_state": ["The learned potential PET-MAD, first guess at the structure, which DFT may not use (12 atoms): 19 s on 4 vCPUs (AMD EPYC).", "r²SCAN+rVV10 single point, 3 runs (12 atoms): from 15 s (36 k-points) to 21 s (30 k-points, spin-polarised) on 4 vCPUs (AMD EPYC), summing to 55 s.", "r²SCAN+rVV10 single point, 3 runs (12 atoms): from 7 s (100 k-points) to 12 s (128 k-points) on 16 vCPUs (AMD EPYC), summing to 30 s.", "r²SCAN+rVV10 relaxation, 2 runs (12 atoms): 8 s (30 k-points, 5 steps) and 14 s (48 k-points, 6 steps) on 16 vCPUs (AMD EPYC).", "r²SCAN+rVV10 single point with band energies, 2 runs (12 atoms, 60 k-points): 7 s (bands at 10 k-points) and 17 s (bands at 92 k-points) on 16 vCPUs (AMD EPYC).", "r²SCAN+rVV10+SOC single point with band energies, 2 runs (12 atoms, 36 k-points): 21 s (bands at 14 k-points) and 23 s (with a search for the band edges over many further k-points) on 16 vCPUs (AMD EPYC).", "Together these used 37 vCPU-minutes."]}}